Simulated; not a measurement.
{"formula": "Tl3Mg2Br7", "space_group": "Cmmm", "property": "band gap", "method": {"name": "HSE06, without phonons or spin–orbit coupling, but for the values that name the coupling", "program": "dft", "known_error": "In our tests on ten halides of Tl or Pb, HSE06 without spin–orbit coupling missed the measured gap by 0.3 eV on average, either way."}, "notes": ["HSE06's band edges were sought on its k-mesh, at points where the ground state's bands lie at or near their edges, and where its own levels pointed to a narrower gap. So a place that symmetry doesn't fix is usually taken from those bands, and is only rough.", "The change that spin–orbit coupling makes to the gap is from HSE06 made self-consistent with it.", "In our tests on five halides of Tl or Pb, HSE06's gap with the coupling was 0.4 to 1.0 eV narrower than the measured one.", "Coordinates of k are in the reciprocal axes of the conventional cell."], "caution": "The crystal's structure or ground state is in some doubt; see the notes after the results.", "structure": {"cell": {"a": 5.298, "b": 26.019, "c": 5.15}, "sites": [["Tl", "2a", 0, 0, 0], ["Tl", "4i", 0, 0.1875, 0], ["Mg", "4j", 0, 0.3963, 0.5], ["Br", "2c", 0.5, 0, 0.5], ["Br", "4i", 0, 0.401, 0], ["Br", "4j", 0, 0.0983, 0.5], ["Br", "4j", 0, 0.2979, 0.5]], "relaxed_in": "r²SCAN+rVV10", "starting_structure": "a calculated one from the Alexandria database"}, "values": {"band_gap_eV": 3.91, "gap_type": "indirect", "valence_top_at": "near k = (0.41, 0, 0.33)", "conduction_bottom_at": "zone-boundary point k = (0, 1, 0)", "least_direct_gap_eV": 4.11, "least_direct_gap_at": "zone-boundary point k = (0.5, 0.5, 0)", "band_gap_with_spin_orbit_eV": 3.6, "least_direct_gap_with_spin_orbit_eV": 3.84}, "ground_state": {"method": "r²SCAN+rVV10", "program": "dft", "energy_above_hull_meV_per_atom": 60, "band_gap_eV": 3.29, "band_gap_with_spin_orbit_eV": 2.97, "magnetic_order": "none"}, "notes_on_the_results": {"notes": ["The remaining notes are on the crystal's structure and ground state.", "The crystal's strongest bonds, judged by their lengths, formed layers before its relaxation, and now form a three-dimensional network."]}, "run_times": {"this_property": ["HSE06 single point with band energies, 2 runs (12 atoms, 20 k-points): 16 s (bands at 4 k-points) and 19 s (bands at 7 k-points) on 16 vCPUs (Intel Xeon).", "HSE06+SOC single point with band energies (12 atoms, 20 k-points, bands at 4 k-points): 2.1 min on 16 vCPUs (Intel Xeon).", "Together these used 42 vCPU-minutes."]}}